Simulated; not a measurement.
{"formula": "BaPdO2", "space_group": "P4/mmm", "property": "Bader charges", "method": {"name": "r²SCAN, with Bader's analysis of the density", "program": "our DFT code", "known_error": "In our tests on over 100 crystals, our DFT code's and VASP's mean charges of an element differed by 0.01 e in the median, and by about 0.3 e at most, in perchlorates, where our DFT code's match a calculation with all the electrons."}, "notes": ["A Bader charge is not an oxidation state: in a salt it's usually smaller, and in an alloy it also counts how the atoms share the space.", "Our own script averages the atoms' charges, and gives any maximum of the density on a bond between two like atoms of a non-metal or metalloid to those atoms.", "Electrons between the atoms, as in an electride, count as an atom's unless the density has a maximum there."], "caution": "The crystal's structure or ground state is in some doubt; see the notes after the results.", "structure": {"cell": {"a": 4.103, "c": 3.776}, "sites": [["Ba", "1a", 0, 0, 0], ["Pd", "1d", 0.5, 0.5, 0.5], ["O", "2e", 0, 0.5, 0.5]], "relaxed_in": "r²SCAN", "starting_structure": "a calculated one from the Alexandria database"}, "values": {"mean_charges_e": {"Ba": 1.54, "Pd": 0.77, "O": -1.15}, "mean_basin_volumes_Å3": {"Ba": 22.1, "Pd": 17.3, "O": 12.1}}, "ground_state": {"method": "r²SCAN", "program": "our DFT code", "energy_above_hull_meV_per_atom": 66, "magnetic_order": "none"}, "notes_on_the_results": {"notes": ["The remaining notes are on the crystal's structure and ground state.", "The crystal's relaxation began in space group Cmme with 8 atoms in the primitive cell, and ended within 0.03 Å of the higher symmetry of space group P4/mmm.", "The crystal lies 66 meV per atom above another structure of this formula, one from our own calculations in space group Pnma."]}, "run_times": {"this_property": ["Our DFT code, r²SCAN single point with Bader charges (4 atoms, 3,072 k-points): 18 s on 4 vCPUs (Intel Xeon)."]}}